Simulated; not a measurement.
{"formula": "Sc5In4Al", "space_group": "P4/mmm", "property": "relaxed structure and formation energy", "method": {"name": "r²SCAN", "program": "dft", "known_error": "On alloys and other crystals with few anions or none in our tests, it missed measured formation enthalpies by 0.05 eV per atom and volumes by 1.5% on average. Its competing phases and elements may have used any of our builds. Put on one zero, their energies agreed within 0.13 meV per atom in nine of ten, but about one magnetic run in fifty ended in another state."}, "notes": ["The hull is built from a list of measured and predicted phases of these elements, in the same method. Most of those were relaxed by a learned potential and then loosely by DFT, which in a few left the potential's cell as it was.", "In our tests the cohesive energies of 22 transition metals missed by 0.4 eV per atom on average, and a compound carries its elements' errors in proportion.", "The states at the Fermi level are averaged over about 0.1 eV.", "A label such as Sc1 counts that element's sites, in the structure's order.", "The formation energy is relative to hcp Sc (ferromagnetic in r²SCAN, unlike the real metal; the moments lower that metal by about 40 meV per Sc atom), tetragonal In and fcc Al.", "Our list of phases has no other structure of this formula, so none was compared.", "r²SCAN can give a metal moments that are too large, or that the real one lacks, and can choose the wrong order."], "caution": "Some of these results are doubtful; see the notes after them.", "values": {"formation_energy_eV_per_atom": -0.535, "energy_above_hull_meV_per_atom": 6, "cohesive_energy_eV_per_atom": 3.87, "band_gap_eV": 0.0, "states_at_fermi_level_per_eV_per_atom": 0.53, "unenhanced_sommerfeld_coefficient_mJ_per_K2_per_mol_of_atoms": 1.26, "density_g_per_cm3": 5.45, "volume_Å3_per_atom": 21.68, "magnetic_order": "antiferromagnetic", "kind_of_order_is_decided_in_this_method": false, "net_moment_μB_per_formula_unit": 0.0, "dimensions_of_bonding": 3, "is_polar": false, "nearest_neighbours_Å": {"Sc–Al": 3.0, "Sc–In": 3.13}, "neighbours": {"Sc1": "8 In at 3.14 Å and 4 Sc at 3.17 Å [cuboctahedron]", "Sc2": "8 In (4 at 3.13 and 4 at 3.14 Å) and 4 Sc at 3.17 Å [cuboctahedron]", "Sc3": "4 Al at 3.00 Å, 4 In at 3.15 Å and 4 Sc at 3.17 Å [cuboctahedron]", "In1": "8 Sc at 3.14 Å and 4 In at 3.17 Å [cuboctahedron]", "In2": "8 Sc (4 at 3.13 and 4 at 3.15 Å) and 4 In at 3.17 Å [cuboctahedron]", "Al": "8 Sc at 3.00 Å and 4 Al at 3.17 Å [cuboctahedron]"}, "lowest_mixture_of_other_formulas": [{"formula": "ScIn", "space_group": "P4/mmm", "share_of_atoms": 0.7, "formation_energy_eV_per_atom": -0.556, "structure_is_from": "the Materials Project"}, {"formula": "ScAl2", "space_group": "Fd-3m", "share_of_atoms": 0.15, "formation_energy_eV_per_atom": -0.53, "structure_is_from": "the Materials Project"}, {"formula": "Sc2In", "space_group": "P6_3/mmc", "share_of_atoms": 0.15, "formation_energy_eV_per_atom": -0.477, "structure_is_from": "the Materials Project"}], "energy_above_that_mixture_meV_per_atom": 6}, "structure": {"cell": {"a": 3.166, "c": 21.619}, "sites": [["Sc", "1a", 0, 0, 0], ["Sc", "2g", 0, 0, 0.2039], ["Sc", "2g", 0, 0, 0.4079], ["In", "2h", 0.5, 0.5, 0.1018], ["In", "2h", 0.5, 0.5, 0.3051], ["Al", "1d", 0.5, 0.5, 0.5]], "relaxed_in": "r²SCAN", "before_relaxation": {"source": "a calculated one from the Alexandria database", "space_group": "P4/mmm", "cell": {"a": 3.418, "c": 18.735}, "sites": [["Sc", "1a", 0, 0, 0], ["Sc", "2g", 0, 0, 0.2067], ["Sc", "2g", 0, 0, 0.4105], ["In", "2h", 0.5, 0.5, 0.1034], ["In", "2h", 0.5, 0.5, 0.3084], ["Al", "1d", 0.5, 0.5, 0.5]]}}, "notes_on_the_results": {"notes": ["DFT reaches this structure both by itself and after a learned potential has taken the relaxation's first steps. No distortion of lower symmetry was looked for, except any that an order of spins or orbitals brings, so the crystal may be unstable against one.", "The crystal's relaxation moved far from the starting structure.", "The magnetic order is undecided, since the lowest states are too close to rank with confidence."]}, "run_times": {"relaxation_and_ground_state": ["The learned potential PET-MAD, first guess at the structure, which DFT may not use (10 atoms): 13 s on 4 vCPUs (AMD EPYC).", "r²SCAN single point, 17 runs (10 atoms): from 9 s (196 k-points, light settings) to 39 s (256 k-points, spin-polarised, light settings) on 4 vCPUs (AMD EPYC), summing to 6.0 min.", "r²SCAN single point, 28 runs (spin-polarised): from 8 s (20 atoms, 121 k-points, light settings) to 31 s (20 atoms, 256 k-points) on 16 vCPUs, summing to 5.9 min.", "r²SCAN relaxation, 7 runs (spin-polarised): from 18 s (10 atoms, 484 k-points, 4 steps) to 57 s (20 atoms, 256 k-points, 5 steps) on 16 vCPUs (AMD EPYC), summing to 3.4 min.", "r²SCAN relaxation, 2 runs (10 atoms, spin-polarised): 17 s (72 k-points, 2 steps) and 25 s (64 k-points, 8 steps) on 4 vCPUs (AMD EPYC).", "r²SCAN single point, 2 runs (10 atoms, spin-polarised): 3.6 min (50 k-points) and 4.6 min (256 k-points, light settings) on 4 vCPUs (AMD EPYC).", "r²SCAN single point with band energies (20 atoms, 256 k-points, bands at 86 k-points, spin-polarised): 36 s on 16 vCPUs (AMD EPYC).", "Together these used 3.7 vCPU-hours."]}}